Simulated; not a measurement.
{"formula": "Ti4GeSiN2", "space_group": "P-6m2", "property": "orbital make-up of the electronic states", "method": {"name": "r²SCAN, with Löwdin's projections of the states", "program": "our DFT code", "known_error": "In our tests on 61 crystals, our DFT code and VASP agreed within 0.05 eV on a centre and 1 point on a share nine times in ten, but another choice of orbitals often changes a share by 10 to 60% of itself, and typically moves a centre by 0.1 eV, or by 0.3 for an early metal's d and 0.7 for a metal's p."}, "notes": ["Our DFT code projects the states on free atoms' orbitals, made orthogonal by Löwdin's method, and our own script averages over energy, so counts and shares are approximate.", "A shell's centre is the mean energy of the middle 80% of its filled states, over all its element's atoms, and its marks are the means around their 10% and 90% points. Its count includes its share of the bonds, so a formally empty shell has one too.", "What a shell has below the lowest energy that is counted, as in the 2s bands of N, O and F, is left out, so its count can be short.", "Energies are from the Fermi level, and states are counted down to −12 eV, or −17 for Ge 4s. A shell may have gaps between its marks, so its centre is a mean and needn't be a level. Weight in a distant band can pull a mark far out, and the centre too.", "Densities of states are of both spins, and are converged to about 5%, except beside narrow peaks and in dips. Those at the Fermi level are averaged over about 0.1 eV, so beside a steep edge they take in its tail.", "The rest of the states lies in shells that aren't named, such as most elements' outer s, or in no orbital, as between the atoms. Most metals' empty p shells aren't projected on, so their neighbours' counts and shares take in part of that weight."], "values": {"filled_shells": {"Ti 3d": {"electrons_per_atom": 2.8, "centre_eV": -2.96, "lower_mark_eV": -6.5, "upper_mark_eV": -0.4}, "Ge 4s": {"electrons_per_atom": 1.4, "centre_eV": -9.18, "lower_mark_eV": -11.8, "upper_mark_eV": -5.0}, "Ge 4p": {"electrons_per_atom": 2.9, "centre_eV": -3.79, "lower_mark_eV": -8.2, "upper_mark_eV": -1.7}, "Si 3p": {"electrons_per_atom": 2.9, "centre_eV": -3.78, "lower_mark_eV": -8.0, "upper_mark_eV": -1.7}, "N 2p": {"electrons_per_atom": 4.1, "centre_eV": -5.76, "lower_mark_eV": -6.9, "upper_mark_eV": -4.6}}, "states_at_the_fermi_level_per_eV_per_atom": 0.41, "mean_states_per_eV_per_atom_in_ranges_from_the_fermi_level": {"−1.5 to 0 eV": 0.36, "−0.3 to 0 eV": 0.39, "0 to 0.3 eV": 0.53, "0 to 1.5 eV": 0.75}, "shares_at_the_fermi_level_percent": {"Ti 3d": 81, "Si 3p": 5, "Ge 4p": 5, "N 2p": 4, "Ge 4s": 1, "the rest": 4}, "states_at_the_fermi_level_per_eV_per_atom_of_its_element": {"Ti 3d": 0.67, "Ge 4s": 0.029, "Ge 4p": 0.17, "Si 3p": 0.18, "N 2p": 0.059}}, "structure": {"cell": {"a": 2.998, "c": 12.832}, "sites": [["Ti", "2g", 0, 0, 0.3435], ["Ti", "2h", "1/3", "2/3", 0.1613], ["Ge", "1a", 0, 0, 0], ["Si", "1d", "1/3", "2/3", 0.5], ["N", "2i", "2/3", "1/3", 0.2519]], "relaxed_in": "r²SCAN", "starting_structure": "a calculated one from the Open Quantum Materials Database"}, "ground_state": {"method": "r²SCAN", "program": "our DFT code", "energy_above_hull_meV_per_atom": 44, "magnetic_order": "none"}, "notes_on_the_results": {"notes": ["Within 1.5 eV of the Fermi level the density of states, per eV and atom and averaged over about 0.1 eV, is highest (1.02) at the upper end of that range. Within 1.5 eV of the Fermi level it is lowest (0.27) at −1.40 eV."]}, "run_times": {"this_property": ["Our DFT code, r²SCAN single point with density of states (8 atoms, 588 k-points, 3,125-point k-mesh for the density of states): 49 s on 4 vCPUs (AMD EPYC)."]}}